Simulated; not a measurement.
{"material": "amorphous Ge₆₃Ta₃₂Ti₅ oxide", "family": "optical oxide films and glasses", "design": {"base": "Ge", "second": "Ti", "second_percent": 5, "third": "Ta", "third_percent": 32, "fourth": null, "fourth_percent": 0}, "nominal_atomic_percent": {"Ge": 19.94, "O": 68.35, "Ta": 10.13, "Ti": 1.58}, "method": "One cell of this glass, which learned potentials quenched from the melt and DFT then relaxed. One cell's values scatter about the glass's. Springs kept the hot anions from pairing. So fast a quench leaves more disorder than a real glass has, and the composition may really crystallise or unmix. VASP then calculated the cells in r²SCAN+rVV10 at one k-point, without spin. A cell counts as relaxed if no force is over 0.15 eV/Å. A learned potential proposes how the ions follow a strain or a field, and directions in which it slides are pinned. That can leave one cell's modulus a fifth too high. The moduli are Voigt's averages, an upper bound. Neighbours are counted within 1.32 times the cation's usual distance to its three nearest anions, and their means are over the cations. The mean bond length averages each kind of bond's median. The formation energy is from the elements' crystals and molecules, whose runs had their own cutoff and k-meshes, with no correction. The electrons' responses are plain r²SCAN's. The spectrum is of independent electrons on a finer mesh, with the empty bands raised by HSE06's shift. Tauc's line is fitted where α is 30,000 to 200,000 per cm, and no gap is given where it ends well below the cells' lowest transitions. The index is at 633 nm, from ε∞ in a finite field, with that spectrum's dispersion.", "check_against_measurements": {"summary": "Against measurements on dense films and bulk glasses of oxides and oxynitrides, this method's mean error, and its root-mean-square error in a change, were: density 1% low and 5% (45 cases); Young's modulus 18% low and 21% (29 cases); index 1% high and 3% (34 cases); dielectric constant κ 3% low and 37% (76 cases); Tauc gap 13% low and 23% (31 cases, and 1 with no value). Over amorphous materials of all sorts, they were 1% high and 2% for 50 bond lengths, and 1% high and 13% for 53 coordination numbers. No formation energy or thermal conductivity was compared.", "properties": {"density": {"bar": "met", "least_change_taken_as_resolved": "12%"}, "Young's modulus": {"bar": "missed, with an error in a change of 21% (23% among films), against a bar of 11% and 64% for predicting no change", "least_change_taken_as_resolved": "26%"}, "refractive index": {"bar": "missed, with an error in a change of 4.1% among films, against a bar of 3.5% and 19% for predicting no change", "least_change_taken_as_resolved": "7%"}, "dielectric constant κ": {"bar": "missed, with an error in a change of 37% (45% among films), against a bar of 15% and 90% for predicting no change", "least_change_taken_as_resolved": "57%"}, "Tauc gap": {"bar": "missed, with an error in a change of 23%, against a bar of 9% and 39% for predicting no change", "least_change_taken_as_resolved": "26%"}, "mean bond length": {"bar": "missed, with an error in a change of 2.7% among films, against a bar of 2% and 22% for predicting no change", "least_change_taken_as_resolved": "4%"}, "mean coordination number": {"bar": "missed, with an error in a change of 13% (15% among films), against a bar of 10% and 69% for predicting no change", "least_change_taken_as_resolved": "17%"}}}, "atoms_in_the_cell": {"Ge": 20, "O": 67, "Ta": 10, "Ti": 1}, "density_g_per_cm3": 5.218, "youngs_modulus_gpa": 64.616, "mean_coordination": 4.613, "mean_bond_length_angstrom": 1.839, "formation_energy_ev_per_atom": -2.224, "bulk_modulus_gpa": 54.439, "shear_modulus_gpa": 24.811, "failures": [], "structure_from_the_learned_potential": {"cubic_cell_side_angstrom": 11.217, "positions_angstrom": {"Ge": [[2.501, 0.439, 5.988], [10.991, 0.251, 3.183], [9.042, 3.866, 5.442], [3.657, 9.306, 4.459], [8.696, 1.122, 0.817], [7.595, 10.439, 7.586], [8.32, 8.299, 1.073], [7.599, 4.59, 8.159], [1.278, 1.122, 0.802], [6.015, 2.267, 1.445], [4.655, 11.168, 8.225], [6.254, 10.53, 1.194], [0.526, 4.642, 8.318], [9.479, 3.199, 9.969], [3.644, 5.412, 10.578], [8.964, 0.782, 5.42], [3.839, 2.197, 10.39], [5.041, 5.109, 2.03], [2.367, 3.683, 5.963], [5.145, 4.901, 6.286]], "O": [[10.577, 0.849, 4.773], [4.909, 9.999, 0.246], [9.596, 0.747, 2.239], [5.742, 0.684, 2.14], [1.402, 10.748, 7.072], [1.912, 2.02, 5.556], [7.735, 2.521, 1.276], [5.923, 4.405, 7.788], [6.51, 5.968, 2.373], [0.056, 8.151, 6.071], [1.996, 9.302, 10.642], [2.888, 8.112, 3.494], [10.727, 4.24, 5.328], [8.488, 4.95, 6.712], [4.086, 8.711, 6.065], [10.543, 3.388, 8.585], [0.284, 10.969, 0.277], [3.795, 6.958, 9.708], [6.893, 7.966, 11.202], [4.148, 0.276, 6.583], [4.207, 9.564, 8.836], [6.724, 9.732, 6.259], [2.942, 1.188, 0.321], [3.755, 1.248, 8.954], [11.121, 9.011, 9.206], [7.153, 9.347, 2.176], [0.633, 7.136, 3.732], [2.375, 5.525, 0.563], [5.113, 5.25, 0.278], [7.643, 11.053, 0.21], [0.74, 7.801, 1.098], [5.212, 3.414, 2.455], [8.301, 9.213, 8.591], [4.124, 6.176, 6.89], [6.388, 0.185, 8.419], [9.886, 4.403, 11.2], [0.872, 5.353, 9.867], [2.58, 10.684, 4.542], [3.597, 5.637, 2.839], [9.821, 9.251, 1.588], [5.454, 2.248, 11.004], [5.198, 9.812, 3.815], [8.397, 4.311, 3.894], [0.841, 2.771, 0.313], [9.048, 11.166, 6.969], [8.489, 2.348, 6.006], [0.648, 5.287, 2.116], [0.246, 9.803, 3.354], [1.793, 5.164, 5.174], [9.362, 8.1, 10.783], [3.43, 7.746, 1.06], [7.676, 0.227, 4.4], [9.032, 9.258, 4.329], [6.247, 5.308, 5.028], [0.056, 5.988, 7.319], [8.779, 7.16, 2.378], [8.126, 5.974, 9.125], [7.904, 3.26, 9.236], [6.011, 7.677, 8.414], [1.133, 1.139, 2.532], [1.906, 3.84, 7.643], [9.564, 6.625, 4.622], [3.323, 3.811, 9.919], [7.009, 7.728, 4.576], [2.254, 8.01, 7.843], [9.646, 1.601, 10.649], [4.103, 3.609, 5.772]], "Ta": [[0.789, 9.013, 7.534], [2.15, 6.796, 2.3], [7.618, 6.078, 3.883], [0.091, 6.093, 5.396], [10.254, 8.3, 3.361], [0.528, 4.598, 0.414], [7.53, 7.717, 9.427], [11.196, 9.076, 11.169], [3.693, 8.712, 10.733], [7.006, 9.61, 4.394]], "Ti": [[4.155, 7.807, 7.595]]}}, "structure_relaxed_by_dft": {"cubic_cell_side_angstrom": 11.172, "positions_angstrom": {"Ge": [[2.485, 0.466, 5.955], [10.971, 0.265, 3.18], [9.029, 3.847, 5.428], [3.634, 9.298, 4.423], [8.692, 1.095, 0.807], [7.555, 10.391, 7.59], [8.279, 8.256, 1.081], [7.561, 4.544, 8.119], [1.283, 1.131, 0.798], [6.014, 2.27, 1.418], [4.626, 11.128, 8.174], [6.233, 10.482, 1.203], [0.516, 4.671, 8.3], [9.424, 3.184, 9.936], [3.61, 5.389, 10.52], [8.932, 0.763, 5.422], [3.833, 2.185, 10.334], [5.044, 5.116, 2.01], [2.332, 3.683, 5.927], [5.117, 4.852, 6.231]], "O": [[10.553, 0.829, 4.786], [4.895, 9.968, 0.236], [9.548, 0.755, 2.27], [5.745, 0.694, 2.143], [1.41, 10.7, 7.044], [1.843, 2.029, 5.531], [7.736, 2.517, 1.23], [5.881, 4.364, 7.742], [6.522, 5.976, 2.329], [0.038, 8.151, 5.978], [1.981, 9.276, 10.601], [2.847, 8.111, 3.466], [10.715, 4.233, 5.364], [8.421, 4.952, 6.659], [4.064, 8.694, 6.02], [10.467, 3.43, 8.536], [0.272, 10.922, 0.314], [3.743, 6.932, 9.644], [6.842, 7.91, 0.003], [4.145, 0.296, 6.524], [4.185, 9.515, 8.778], [6.664, 9.669, 6.278], [2.96, 1.198, 0.353], [3.681, 1.22, 8.909], [11.063, 8.976, 9.162], [7.13, 9.295, 2.19], [0.619, 7.111, 3.699], [2.382, 5.459, 0.605], [5.098, 5.255, 0.254], [7.645, 10.962, 0.214], [0.747, 7.714, 1.056], [5.202, 3.417, 2.426], [8.257, 9.172, 8.604], [4.108, 6.146, 6.822], [6.355, 0.2, 8.417], [9.817, 4.389, 0.003], [0.899, 5.365, 9.853], [2.563, 10.683, 4.492], [3.621, 5.64, 2.865], [9.791, 9.214, 1.591], [5.46, 2.224, 10.924], [5.176, 9.774, 3.76], [8.396, 4.271, 3.864], [0.835, 2.769, 0.277], [9.026, 11.088, 6.965], [8.468, 2.336, 6.013], [0.662, 5.229, 2.164], [0.275, 9.767, 3.335], [1.803, 5.181, 5.133], [9.325, 8.028, 10.753], [3.424, 7.694, 1.044], [7.615, 0.228, 4.418], [8.986, 9.254, 4.343], [6.2, 5.239, 4.951], [0.052, 6.041, 7.318], [8.773, 7.126, 2.388], [8.12, 5.909, 9.097], [7.843, 3.206, 9.201], [5.973, 7.613, 8.391], [1.145, 1.182, 2.535], [1.89, 3.86, 7.611], [9.521, 6.592, 4.619], [3.314, 3.794, 9.844], [6.982, 7.673, 4.597], [2.229, 7.973, 7.784], [9.646, 1.573, 10.59], [4.065, 3.561, 5.729]], "Ta": [[0.763, 8.979, 7.481], [2.148, 6.756, 2.294], [7.609, 6.04, 3.868], [0.104, 6.103, 5.385], [10.212, 8.288, 3.373], [0.506, 4.593, 0.439], [7.5, 7.648, 9.406], [11.153, 9.027, 11.12], [3.682, 8.675, 10.675], [6.967, 9.56, 4.407]], "Ti": [[4.13, 7.771, 7.544]]}}, "run_times": ["melt and quench on the learned potential PET-MAD-S 1.6 (with VASP's single points, to correct its pressure), 6 runs (98 to 101 atoms): 7,853 to 17,191 s each on 4 vCPUs (AMD EPYC).", "r²SCAN+rVV10 relaxation in VASP, 6 runs (98 to 101 atoms): 694 to 2,454 s each on 16 vCPUs (AMD EPYC, Intel Xeon).", "r²SCAN response to a field in VASP, 4 runs (98 to 101 atoms): 1,497 to 4,153 s each on 16 vCPUs (AMD EPYC, Intel Xeon).", "r²SCAN+rVV10 force constants in VASP, 4 runs (98 to 101 atoms): 882 to 3,541 s each on 16 vCPUs (AMD EPYC, Intel Xeon).", "r²SCAN+rVV10 elastic constants in VASP, 6 runs (98 to 101 atoms): 1,553 to 3,045 s each on 16 vCPUs (AMD EPYC, Intel Xeon).", "HSE06 levels in VASP, 4 runs (98 to 101 atoms): 243 to 413 s each on 16 vCPUs (AMD EPYC, Intel Xeon).", "r²SCAN optical spectrum in VASP, 4 runs (98 to 101 atoms): 1,001 to 2,341 s each on 16 vCPUs (AMD EPYC, Intel Xeon).", "r²SCAN response to a field in VASP (again, by damped steps, as the Born charges had missed their sum rule) (101 atoms): 4,518 s on 16 vCPUs (Intel Xeon)."]}